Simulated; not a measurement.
{"formula": "Mn5FeO12", "space_group": "C2/m", "property": "refractive index and optical absorption", "method": {"name": "r²SCAN+U+rVV10 by independent particles, moved to HSE06's gap, without excitons, local fields, phonons or spin–orbit coupling", "program": "dft", "known_error": "We have no test on magnets, and in our tests on 54 other crystals with direct gaps over 1.2 eV, it missed the refractive index measured below the gap by 3% on average."}, "notes": ["In a magnet one shift for all transitions is crude, and those within an ion's own shell, which colour many such crystals, are missing. Local fields would lower the index and the absorption most for light polarised perpendicular to its layers. In our tests on four layered semiconductors, that index less the one within the layers was 0.2 to 0.6 too high, so a large birefringence may be half the real one, and a small one many times too small or of the wrong sign.", "The onsets share the error of HSE06's gap. In our tests on 44 magnetic insulators of 3d metals, HSE06 missed the measured gap, mostly an edge of absorption, by 0.7 eV on average, and was usually too wide.", "Coordinates of k are in the reciprocal axes of the conventional cell.", "The remaining notes are on the crystal's structure and ground state.", "In our tests on oxides, the gap in r²SCAN with a U missed measured ones by 0.5 eV on average, and was about as often too wide as too narrow.", "r²SCAN+U+rVV10 can choose the wrong magnetic order, or give one to a crystal that really has none."], "values": {"refractive_index_at_long_wavelengths": 2.53, "electronic_permittivity": 6.4, "refractive_index_at_589_nm": 2.71, "refractive_index_at_589_nm_by_polarisation": {"perpendicular to the ab plane": 2.28, "along a": 2.89, "along b": 2.9}, "birefringence_at_long_wavelengths": 0.532, "birefringence_at_589_nm": 0.617, "abbe_number": 11, "onset_of_direct_absorption_at_1_per_μm_eV": 3.21, "onset_above_band_gap_eV": 0.23, "onset_of_direct_absorption_at_10_per_μm_eV": 3.46, "direct_absorption_at_589_nm_per_μm": 0, "efficiency_of_an_ideal_solar_cell_0.5_μm_thick_by_direct_absorption_percent": 2.5}, "structure": {"cell": {"a": 4.956, "b": 8.557, "c": 8.971, "beta": 79.42}, "sites": [["Mn", "2a", 0, 0, 0], ["Mn", "4g", 0, 0.3333, 0], ["Mn", "4h", 0, 0.1666, 0.5], ["Fe", "2d", 0, 0.5, 0.5], ["O", "4i", 0.1308, 0, 0.607], ["O", "4i", 0.2973, 0, 0.1075], ["O", "8j", 0.2026, 0.1667, 0.8924], ["O", "8j", 0.1306, 0.3349, 0.6073]], "relaxed_in": "r²SCAN+U+rVV10 (U = 1.7 eV on Mn and 2.5 eV on Fe)", "starting_structure": "a calculated one from the Materials Project"}, "ground_state": {"method": "r²SCAN+U+rVV10", "program": "dft", "energy_above_hull_meV_per_atom": 122, "magnetic_order": "ferromagnetic"}, "notes_on_the_results": {"notes": ["Every transition is moved up by 1.08 eV, which makes the least direct gap 3.19 eV, as in HSE06. The band gap in HSE06 is 2.97 eV, and without phonons nothing is absorbed between the two. The calculated cell is nearly 3 copies of a smaller one, whose bands it folds together, so the least direct gap here may be an indirect gap of that smaller cell.", "The transition across r²SCAN+U+rVV10's least direct gap, at the zone-boundary point k = (0, 1, 0) in this cell's folded zone, is forbidden or nearly so: its Kane energy 2|p|²/m is under 0.01 eV. The first transition at that point whose mean Kane energy is 1 eV or more lies 1.02 eV higher.", "Some polarisation reaches 1 per μm at 3.19 eV, and at 3.30 eV all of them do, a spread of 0.11 eV. The first polarisation lies nearly perpendicular to the ab plane and the last at 10° from a, 87° apart.", "Up to 10 eV, the mean ε₂, smoothed by 0.1 eV, has peaks of 11 at 4.5 eV, 11 at 5.2 eV, 9.1 at 6.3 eV and 6.4 at 7.5 eV.", "Sunlight (AM1.5G) offers 2.0 mA/cm² above the band gap of 2.97 eV, of which a film 500 nm thick on a mirror, with no reflection at its front, absorbs 1.0 by direct transitions. With only the radiative loss of a perfect absorber with that gap, a film's efficiency would be 2.5%."]}, "run_times": {"this_property": ["HSE06 single point with band energies (18 atoms, 45 k-points, bands at 9 k-points, spin-polarised): 50 s on 16 vCPUs (AMD EPYC).", "r²SCAN+U+rVV10 single point with independent-particle optics (18 atoms, 256 k-points, 166 bands, k·p interpolation between the k-points, spin-polarised): 2.8 min on 16 vCPUs (AMD EPYC).", "r²SCAN+U+rVV10 single point with independent-particle optics (18 atoms, 256 k-points, 1 k-point for the optics, 55 empty bands, spin-polarised): 77 s on 16 vCPUs (Intel Xeon).", "Together these used 79 vCPU-minutes."]}}